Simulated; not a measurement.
{"formula": "CaAu3Sn2", "space_group": "C2/m", "property": "Mössbauer parameters", "of": {"nucleus": "197Au"}, "method": {"name": "r²SCAN", "program": "dft", "known_error": "Those of linear gold(I) were 11 to 38% too small, and those of square-planar gold(III) up to 1.9 mm/s off, most of all where the measured one is near zero."}, "notes": ["Spin–orbit coupling is left out, which can move the gradients at and beside Au and Sn. In our tests it moved some heavy elements' by next to nothing, and Bi's in Bi₂Se₃ by over half.", "The line was fitted to shifts from −1.47 to +2.45 mm/s, so one outside that range may be further off."], "structure": {"cell": {"a": 17.119, "b": 4.679, "c": 6.871, "beta": 105.42}, "sites": [["Ca", "4i", 0.1208, 0, 0.1637], ["Au", "4i", 0.0674, 0, 0.6842], ["Au", "4i", 0.3083, 0, 0.0699], ["Au", "4i", 0.3627, 0, 0.5032], ["Sn", "4i", 0.2299, 0, 0.675], ["Sn", "4i", 0.4874, 0, 0.2094]], "relaxed_in": "r²SCAN", "starting_structure": "a calculated one from the Alexandria database"}, "values": {"sites": {"Au1": {"isomer_shift_mm_per_s": null, "quadrupole_splitting_mm_per_s": 1.73, "Vzz_1e21_V_per_m2": 16.2, "asymmetry": 0.19, "Vzz_axis": "towards a neighbouring Au"}, "Au2": {"isomer_shift_mm_per_s": null, "quadrupole_splitting_mm_per_s": -1.28, "Vzz_1e21_V_per_m2": -12.1, "asymmetry": 0.04, "Vzz_axis": "along its bonds to Au and Sn"}, "Au3": {"isomer_shift_mm_per_s": null, "quadrupole_splitting_mm_per_s": -0.92, "Vzz_1e21_V_per_m2": -8.65, "asymmetry": 0.01, "Vzz_axis": "at 22° to its shortest bond (to Sn)"}}}, "ground_state": {"method": "r²SCAN", "program": "dft", "energy_above_hull_meV_per_atom": 24, "magnetic_order": "none"}, "notes_on_the_results": {"notes": ["The parameters are for atoms at rest. Velocities are for the γ ray of 77.3 keV. The splitting has the sign of eQVzz, for the ground level's tabulated quadrupole moment Q of +547 mb (Stone, IAEA, INDC(NDS)-0833, 2021). A site's number counts its element's sites in the structure's order.", "At Au1 the isomer shift comes out as +2.64 mm/s.", "At Au2 the isomer shift comes out as +2.27 mm/s.", "At Au3 the isomer shift comes out as +2.54 mm/s.", "By Löwdin's projections in the DFT code, Au1's d orbitals hold 9.69 electrons, and dxy + dx²−y² − (dxz + dyz)/2 − dz² is −0.07, with z along the axis of Vzz; Au2's d orbitals hold 9.71 electrons, and dxy + dx²−y² − (dxz + dyz)/2 − dz² is +0.05, with z along the axis of Vzz; Au3's d orbitals hold 9.66 electrons, and dxy + dx²−y² − (dxz + dyz)/2 − dz² is 0.00, with z along the axis of Vzz. These counts move charge from anions to cations, so they compare only between sites with like neighbours, and to about 0.03 electron. A positive imbalance makes Vzz more positive, but uneven p orbitals, which aren't counted, often outweigh it.", "The isomer shift is against a source in Pt, from the density at the nucleus by a straight line that is fitted to the measured shifts of 12 sites. It misses those by nearly a fifth of their range, so the shift isn't given as a value."]}, "run_times": {"this_property": ["r²SCAN single point with electric field gradients (12 atoms, 768 k-points): 44 s on 16 vCPUs (Intel Xeon).", "r²SCAN single point with electric field gradients on a coarser k-mesh as a check (12 atoms, 405 k-points): 62 s on 4 vCPUs (Intel Xeon).", "r²SCAN single point (12 atoms, 405 k-points): 28 s on 16 vCPUs (AMD EPYC).", "Together these used 23 vCPU-minutes."]}}